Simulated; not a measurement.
{"material": "amorphous SiO₂/largely crystalline HfO₂ with an oxide layer of 75% Ge and 25% Pr", "family": "dipole layers between amorphous silica and largely crystalline hafnia", "design": {"dopant": "Ge", "codopant": "Pr", "share": 25}, "added_cations_1e14_per_cm2": {"Ge": 5.44, "Pr": 1.81}, "method": "Learned potentials made this structure. NEP89 quenched the two films, and PET-MAD relaxed them, and then, with every mass set to 25 u, melted the middle of the stack at 5000 K, held it at 3200 K for 4.5 ps, cooled it to 1400 K in 9 ps and then to 100 K, and relaxed it. r²SCAN in our DFT code at 500 eV (PAW, Γ point, dipole correction) then relaxed it for up to 12 steps, towards 0.12 eV/Å. Atoms tagged 0 stayed where the potentials put them, and those tagged 2 moved as one body. The undoped stacks' and crystalline oxides' values were calculated beforehand in our DFT code, with the same PAW files. A threshold shift is the vacuum step of a blank, which is the same stack with a layer of HfO₂, less this stack's. The learned potential is poor for open 4f shells, so it melted La in place of Pr, and only the DFT relaxation tells the two apart. There Pr is trivalent, with its 4f electrons held in the core, so their levels are left out of the gap.", "check_against_measurements": "This method missed its check: for six elements, differences between mean shifts were 0.32 V off, where 0.25 was allowed and predicting no change gives 0.44. That supports a large change's direction, and not its size. The other quantities are unchecked. No measured shift was compared for Ge. No measured shift was compared for Pr.", "limits": "There is no silicon channel, gate metal or fixed charge, and the layer was put at the interface by hand. The potentials have no explicit long-range electrostatics. PET-MAD's energies favour large dipoles more than r²SCAN's do, so it probably exaggerates differences between layers. The slab's free faces can set its gap. The melt's height is fixed by an assumed volume for each oxide, which the added thickness mostly repeats.", "note": "This is one small glass. Its step scatters from glass to glass by 0.6 to 1.2 V, depending on the layer, so only the mean of many is a prediction. A state's shares are as our DFT code divides it among the atoms, and another division would give other shares.", "caution": "Some of these results are doubtful; see the notes after them.", "zero_of_the_shifts": "The blank only adds HfO₂ to HfO₂, which should shift nothing, yet its vacuum step lies 0.26 ± 0.05 V from that of the stack with no layer, for an unknown cause. So the zero of these shifts is unsure by about that much, and those from the blank were mostly more negative than the measured ones. This layer's mean shift is negative from the blank and positive from the stack with no layer, so the calculation doesn't show which way it moves a threshold.", "threshold_shift_of_all_cells_V": {"mean": -0.194, "standard_error": 0.071, "cells": 126, "mean_from_the_stack_with_no_layer": 0.079}, "r2SCAN": {"vacuum_step_hafnia_less_silica_eV": -0.294, "slab_gap_eV": 3.539, "highest_filled_state_shares": {"Si": 0.02, "O": 0.95, "Hf": 0.0, "Ge": 0.01, "Pr": 0.02}, "lowest_empty_state_shares": {"Si": 0.39, "O": 0.58, "Hf": 0.0, "Ge": 0.03, "Pr": 0.0}, "threshold_shift_V": -1.186, "largest_force_left_eV_per_angstrom": 0.1, "dopants": {"Ge": {"effective_coordination_number": 3.92, "oxygen_bond_angstrom": 1.76, "share_of_its_oxygens_on_Si": 0.55, "share_of_its_oxygens_on_Hf": 0.27}, "Pr": {"effective_coordination_number": 5.4, "oxygen_bond_angstrom": 2.412, "share_of_its_oxygens_on_Si": 0.75, "share_of_its_oxygens_on_Hf": 0.25}}, "Si_O_Si_bridges": 36, "oxygens_on_one_Si": 23, "O_O_bonds": 0}, "structure_from_the_learned_potentials": {"cell_angstrom": [10.5, 10.5, 29.0], "elements": "Si O Si O O O O O O Si O O Si O O O Si O O O Si O O O Si O O O O O Si O Si Si Si Si Si Si O O O O O Si Si O O O Si O O Si O Si Si O O Si O Si O O O O Si O O O O O Si O O Hf O O O O O O O O Hf Hf O Hf O O Hf O O O O O O O O O Hf Hf Hf Hf Hf Hf Hf O Hf O O O O O Hf Hf Hf Hf O O O Hf O O O Hf O O O Hf O O O O O Hf Hf O O O O Hf O Hf O O Ge Ge O O O O O Ge O O Ge Ge Pr O O O O Pr O O O O Ge", "tags": "00101001100001000111111100000101000011100011011011010110011001000110111021122122111211212121211222121211122111121121221122221122221212211212122111111111111111111111111", "positions_angstrom": [[4.132, 8.754, 5.779], [2.688, 8.373, 5.077], [4.837, 1.386, 15.387], [7.721, 10.191, 6.14], [8.369, 6.283, 14.182], [3.812, 10.216, 6.386], [1.936, 1.716, 5.897], [4.631, 4.44, 10.417], [10.191, 10.01, 15.693], [5.612, 3.394, 6.49], [0.353, 2.418, 7.987], [10.269, 0.332, 6.493], [8.254, 7.881, 8.314], [9.314, 2.843, 10.141], [8.756, 3.938, 7.749], [3.432, 5.638, 8.197], [9.342, 2.672, 8.58], [4.255, 6.199, 12.544], [3.588, 8.706, 12.081], [8.381, 1.05, 14.651], [4.289, 8.75, 10.633], [6.209, 5.952, 9.146], [3.292, 7.707, 14.526], [1.36, 6.255, 9.741], [0.407, 1.832, 6.448], [3.043, 1.366, 8.166], [9.001, 9.326, 8.297], [4.945, 4.82, 6.067], [0.233, 7.231, 5.398], [1.756, 6.747, 12.545], [9.237, 6.753, 5.837], [3.563, 7.688, 9.67], [8.638, 3.799, 6.122], [2.546, 6.866, 8.822], [3.883, 5.871, 6.642], [1.753, 7.31, 5.924], [4.4, 4.947, 13.601], [8.536, 7.73, 15.035], [4.104, 10.154, 9.902], [9.83, 2.774, 5.621], [2.514, 5.866, 5.747], [5.71, 3.415, 8.095], [1.643, 5.514, 16.594], [8.73, 3.482, 16.738], [7.04, 8.724, 5.921], [2.998, 6.598, 18.3], [5.673, 0.982, 16.698], [8.46, 1.379, 8.102], [5.337, 4.648, 9.062], [3.304, 5.12, 14.741], [4.424, 7.41, 6.667], [3.666, 3.445, 11.272], [5.634, 8.903, 5.116], [6.742, 6.869, 10.462], [3.224, 7.401, 12.976], [9.16, 6.843, 7.46], [8.917, 5.226, 5.409], [3.06, 0.922, 9.753], [8.115, 7.422, 9.838], [3.354, 1.25, 6.598], [6.888, 8.104, 7.442], [5.914, 5.008, 14.154], [7.098, 3.296, 5.825], [4.581, 2.198, 6.086], [8.854, 0.055, 7.252], [10.006, 7.371, 15.653], [10.317, 0.347, 13.072], [1.863, 7.658, 7.544], [7.471, 8.068, 16.189], [5.799, 8.144, 10.742], [9.445, 10.349, 14.299], [8.114, 7.74, 5.174], [9.144, 1.553, 23.869], [9.373, 3.378, 19.719], [5.225, 5.269, 19.766], [6.335, 1.551, 23.919], [9.144, 5.056, 23.866], [8.508, 8.593, 20.335], [1.405, 3.302, 22.107], [3.9, 8.552, 23.87], [5.244, 8.65, 19.295], [7.923, 4.951, 20.224], [9.034, 6.702, 19.73], [10.439, 10.3, 23.496], [10.443, 1.61, 20.056], [3.428, 6.539, 16.248], [3.895, 1.558, 23.865], [7.311, 3.298, 15.904], [7.772, 1.553, 22.396], [8.49, 4.769, 17.718], [3.936, 6.801, 21.91], [10.366, 7.347, 18.429], [9.15, 8.554, 23.87], [3.789, 0.128, 15.15], [3.824, 2.647, 15.576], [3.892, 5.056, 23.87], [6.334, 5.051, 23.92], [3.93, 3.309, 21.91], [6.49, 5.203, 18.157], [5.189, 6.802, 23.496], [9.164, 10.432, 19.768], [2.523, 5.053, 22.394], [4.252, 3.35, 19.775], [4.083, 6.964, 19.853], [0.355, 8.7, 17.021], [6.655, 3.303, 22.106], [10.442, 6.802, 23.491], [5.244, 1.34, 19.761], [7.473, 10.009, 18.279], [8.585, 2.281, 17.89], [7.904, 1.536, 20.191], [9.181, 3.301, 21.912], [1.421, 1.595, 18.593], [1.553, 5.035, 18.602], [7.772, 5.053, 22.396], [6.693, 1.48, 18.342], [9.184, 10.301, 21.912], [1.085, 5.053, 23.917], [1.445, 3.013, 13.903], [4.001, 10.233, 19.855], [1.084, 1.551, 23.923], [6.341, 8.554, 23.921], [6.658, 10.301, 22.104], [5.184, 3.303, 23.494], [2.772, 5.052, 20.313], [3.182, 0.118, 18.034], [6.66, 6.804, 22.109], [5.192, 10.301, 23.494], [1.408, 10.303, 22.108], [3.934, 10.299, 21.913], [10.466, 5.158, 19.928], [9.184, 6.804, 21.91], [9.89, 3.624, 15.682], [2.527, 8.554, 22.396], [2.521, 1.553, 22.396], [2.718, 1.46, 20.244], [2.295, 8.511, 16.631], [1.411, 6.804, 22.102], [3.915, 2.039, 10.6], [10.435, 3.301, 23.496], [0.211, 10.198, 18.457], [7.776, 8.553, 22.397], [1.091, 8.551, 23.919], [2.837, 8.583, 20.332], [3.614, 9.67, 16.606], [7.374, 5.208, 13.24], [8.609, 8.946, 13.962], [4.191, 3.565, 12.772], [5.203, 5.833, 16.862], [10.377, 4.887, 12.154], [7.232, 7.09, 18.587], [1.219, 5.534, 11.337], [4.981, 8.56, 16.768], [2.849, 3.329, 18.4], [7.384, 2.407, 14.388], [6.577, 8.527, 17.725], [0.424, 5.294, 14.58], [7.037, 5.872, 11.67], [5.8, 1.715, 14.126], [1.63, 0.832, 10.404], [7.972, 3.541, 13.142], [0.244, 2.133, 11.768], [5.851, 3.306, 18.396], [1.408, 1.499, 16.536], [0.385, 3.345, 18.312], [2.155, 3.999, 11.114], [2.12, 2.393, 15.312]]}, "structure_after_r2SCAN": {"cell_angstrom": [10.5, 10.5, 29.0], "elements": "Si O Si O O O O O O Si O O Si O O O Si O O O Si O O O Si O O O O O Si O Si Si Si Si Si Si O O O O O Si Si O O O Si O O Si O Si Si O O Si O Si O O O O Si O O O O O Si O O Hf O O O O O O O O Hf Hf O Hf O O Hf O O O O O O O O O Hf Hf Hf Hf Hf Hf Hf O Hf O O O O O Hf Hf Hf Hf O O O Hf O O O Hf O O O Hf O O O O O Hf Hf O O O O Hf O Hf O O Ge Ge O O O O O Ge O O Ge Ge Pr O O O O Pr O O O O Ge", "tags": "00101001100001000111111100000101000011100011011011010110011001000110111021122122111211212121211222121211122111121121221122221122221212211212122111111111111111111111111", "positions_angstrom": [[4.132, 8.754, 5.779], [2.688, 8.373, 5.077], [4.715, 1.428, 15.41], [7.721, 10.191, 6.14], [8.274, 6.281, 14.223], [3.812, 10.216, 6.386], [1.936, 1.716, 5.897], [4.598, 4.463, 10.414], [10.077, 10.034, 15.665], [5.612, 3.394, 6.49], [0.353, 2.418, 7.987], [10.269, 0.332, 6.493], [8.254, 7.881, 8.314], [9.338, 2.832, 10.139], [8.756, 3.938, 7.749], [3.432, 5.638, 8.197], [9.342, 2.672, 8.58], [4.157, 6.192, 12.521], [3.521, 8.694, 12.047], [8.204, 1.026, 14.697], [4.269, 8.755, 10.626], [6.182, 5.956, 9.147], [3.286, 7.736, 14.52], [1.373, 6.273, 9.763], [0.407, 1.832, 6.448], [3.043, 1.366, 8.166], [9.001, 9.326, 8.297], [4.945, 4.82, 6.067], [0.233, 7.231, 5.398], [1.677, 6.773, 12.571], [9.237, 6.753, 5.837], [3.59, 7.707, 9.612], [8.638, 3.799, 6.122], [2.546, 6.866, 8.822], [3.883, 5.871, 6.642], [1.753, 7.31, 5.924], [4.293, 4.963, 13.608], [8.438, 7.747, 15.061], [4.09, 10.174, 9.919], [9.83, 2.774, 5.621], [2.514, 5.866, 5.747], [5.71, 3.415, 8.095], [1.533, 5.536, 16.59], [8.62, 3.53, 16.758], [7.04, 8.724, 5.921], [2.877, 6.651, 18.302], [5.538, 1.025, 16.73], [8.46, 1.379, 8.102], [5.308, 4.654, 9.06], [3.176, 5.153, 14.725], [4.424, 7.41, 6.667], [3.632, 3.469, 11.267], [5.634, 8.903, 5.116], [6.72, 6.875, 10.465], [3.159, 7.414, 12.977], [9.16, 6.843, 7.46], [8.917, 5.226, 5.409], [3.054, 0.946, 9.764], [8.094, 7.426, 9.836], [3.354, 1.25, 6.598], [6.888, 8.104, 7.442], [5.801, 5.052, 14.173], [7.098, 3.296, 5.825], [4.581, 2.198, 6.086], [8.854, 0.055, 7.252], [9.926, 7.395, 15.645], [10.118, 0.397, 13.047], [1.863, 7.658, 7.544], [7.4, 8.092, 16.234], [5.781, 8.153, 10.754], [9.289, 10.366, 14.289], [8.114, 7.74, 5.174], [9.048, 1.609, 23.89], [9.27, 3.433, 19.748], [5.113, 5.334, 19.765], [6.239, 1.606, 23.94], [9.048, 5.111, 23.888], [8.386, 8.652, 20.352], [1.309, 3.358, 22.129], [3.804, 8.607, 23.891], [5.129, 8.708, 19.303], [7.822, 4.999, 20.237], [8.915, 6.765, 19.742], [10.343, 10.356, 23.517], [10.338, 1.657, 20.079], [3.317, 6.571, 16.248], [3.799, 1.614, 23.886], [7.194, 3.321, 15.934], [7.676, 1.608, 22.417], [8.374, 4.828, 17.715], [3.84, 6.857, 21.931], [10.203, 7.446, 18.418], [9.054, 8.609, 23.891], [3.673, 0.172, 15.162], [3.712, 2.698, 15.598], [3.796, 5.111, 23.892], [6.238, 5.107, 23.942], [3.834, 3.364, 21.931], [6.373, 5.247, 18.161], [5.093, 6.858, 23.517], [9.058, 10.484, 19.787], [2.427, 5.109, 22.415], [4.142, 3.404, 19.792], [3.959, 7.016, 19.865], [0.25, 8.767, 17.015], [6.559, 3.358, 22.128], [10.346, 6.858, 23.513], [5.142, 1.374, 19.769], [7.369, 10.062, 18.288], [8.479, 2.343, 17.921], [7.801, 1.584, 20.206], [9.085, 3.357, 21.934], [1.302, 1.637, 18.614], [1.45, 5.077, 18.609], [7.676, 5.108, 22.417], [6.582, 1.537, 18.362], [9.088, 10.356, 21.933], [0.989, 5.108, 23.938], [1.341, 3.048, 13.914], [3.884, 10.287, 19.877], [0.988, 1.607, 23.944], [6.245, 8.609, 23.943], [6.562, 10.357, 22.125], [5.088, 3.358, 23.515], [2.666, 5.108, 20.324], [3.062, 0.154, 18.046], [6.564, 6.859, 22.13], [5.096, 10.356, 23.515], [1.312, 10.358, 22.129], [3.838, 10.355, 21.934], [10.36, 5.233, 19.915], [9.088, 6.859, 21.931], [9.764, 3.664, 15.683], [2.431, 8.609, 22.417], [2.425, 1.608, 22.418], [2.612, 1.513, 20.257], [2.19, 8.553, 16.61], [1.315, 6.86, 22.123], [3.91, 2.074, 10.585], [10.339, 3.357, 23.517], [0.097, 10.262, 18.452], [7.68, 8.608, 22.418], [0.995, 8.606, 23.94], [2.729, 8.634, 20.349], [3.518, 9.712, 16.619], [7.267, 5.222, 13.27], [8.482, 8.945, 13.966], [4.124, 3.577, 12.777], [5.081, 5.877, 16.871], [10.341, 4.876, 12.162], [7.099, 7.132, 18.623], [1.18, 5.548, 11.36], [4.895, 8.619, 16.773], [2.754, 3.379, 18.412], [7.266, 2.421, 14.424], [6.468, 8.579, 17.755], [0.294, 5.338, 14.587], [7.004, 5.882, 11.679], [5.672, 1.761, 14.148], [1.626, 0.877, 10.426], [7.85, 3.555, 13.177], [0.243, 2.159, 11.798], [5.741, 3.357, 18.432], [1.276, 1.56, 16.546], [0.28, 3.389, 18.341], [2.119, 4.013, 11.105], [2.004, 2.474, 15.351]]}, "notes_on_the_results": {"known_limit": "Where our DFT code holds a lanthanide's 4f shell in the core, it uses pslibrary's PAW files with an added f projector. That projector was set by agreement with VASP, so a repeat in VASP isn't wholly independent. "}, "run_times": ["melt and quench of 2 cells with the learned potential PET-MAD, 64 runs (167 atoms): 2,354 to 7,652 s each on 4 vCPUs (AMD EPYC, Intel Xeon).", "r²SCAN relaxation in our DFT code, 128 runs (167 atoms): 115 to 1,089 s each on 16 vCPUs (AMD EPYC, Intel Xeon).", "HSE06 single point in our DFT code, 4 runs (167 atoms): 449 to 905 s each on 16 vCPUs (AMD EPYC, Intel Xeon)."]}